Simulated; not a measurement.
{"material": "Na on GaSb(001)", "family": "semiconductors under one contact", "design": {"semiconductor": "GaSb", "face": "(001)", "contact": "Na"}, "name": "Na on GaSb(001)", "semiconductor": "GaSb", "semiconductor_face": "(001)", "contact": "Na", "contact_structure": "bcc", "contact_space_group": "Im-3m", "spin": "none, so any magnetic order is left out", "terminating_element": null, "segregated_element": null, "method": "Periodic cells of alternating semiconductor and contact, each with two interfaces and its own orientation of the contact, which takes the strain. The learned potential PET-MAD chose each cell's endings and arrangement. Our DFT code then relaxed all but the semiconductor's middle in r²SCAN (PAW, 480 eV). A barrier joins r²SCAN's Fermi level to the bulk's HSE06 band edges through the electrostatic potential in that middle, with spin–orbit coupling in the valence edge. It and the interface energy are means of the cell's two interfaces. The interface energy is against the bulk semiconductor and the strained contact, whose strain energy is the learned potential's, at the chemical potentials given, which are in the middle of any range that is left free, and against the pure element for any added atoms. That with no reservoir has each cell at the potentials that favour it least, of those that the two crystals allow. A relaxation has settled once its forces are under 0.12 eV/Å and the next step promises under 0.03 eV, or once they are under 0.35 eV/Å and two steps have gained under 0.03 eV.", "check_against_measurements": {"summary": "The calculated electron barriers were compared with 84 published values, for cleanly laid metals and a few silicides on 16 semiconductors, and their difference between two semiconductors under one contact was 0.42 eV off (root mean square), or 0.38 eV without two partly finished cases. Diamond, SiC, GaN and ZnO were then set aside, as their barriers had been 0.6 to 1.2 eV off in separate checks of changing the contact, and on the other eleven it was 0.30 eV off, against 0.58 eV for predicting none, with barriers that were 0.16 eV too low on average, and nearly 0.4 eV on ZnS, ZnTe and CdTe. The difference between two contacts on one III–V crystal was worse than predicting none, and so was that between two nitrides or other such compounds on Si or Ge. On Ge, counting a later comparison, six of the seven contacts that were calculated under 0.35 eV measure 0.49 to 0.60. The ordered alloys, InAs, GaSb, AlSb, AlP, BP, BAs, BeTe, CdSe, the polar faces of CdS, compound contacts on any of these but Si and Ge, hole barriers, interface energies and the effect of changing the face are unchecked.", "properties": {"electron barrier": {"bar": "missed, with an error in a change of 0.42 eV, against a bar of 0.40 and 1.50 for predicting no change, once two partly finished cases are counted", "least_change_taken_as_resolved": "0.45 eV"}}, "failed": {"a barrier's change between two contacts on one III–V crystal": "an error in a change of 0.22 eV, against a bar of 0.40 and 0.17 for predicting no change", "a barrier's change between two nitrides or other such compounds on Si or Ge": "an error in a change of 0.36 eV, against a bar of 0.40 and 0.26 for predicting no change"}}, "notes": ["every interface is clean and at 0 K; the search lets the outer 3 to 4 Å of each crystal mix, which for a reactive metal can take up most or all of the contact, as that may be only 11 Å thick", "the search is short and can miss the lowest arrangement, and the barriers have no image lowering or band bending", "the k-mesh is shifted to leave out the zone's centre, so states at a band's very edge aren't sampled; a negative barrier means that the Fermi level lies in the band, and its size is rough", "VASP supplied the band edges' small steps from the k-mesh to the true extrema, and the spin–orbit shift"], "caution": "Some of these results are doubtful; see the notes after them.", "electron_barrier_eV": 0.04, "hole_barrier_eV": 0.49, "hse06_band_gap_eV": 0.54, "interface_energy_J_per_m2": -1.29, "interface_energy_with_no_reservoir_J_per_m2": -1.18, "values_are": "means over the cells", "cells_without_a_result": 0, "barrier_standard_error_eV": 0.22, "barrier_standard_error_is": "from the difference between a cell's two interfaces", "chemical_potentials_against_the_elements_eV": {"Ga": -0.23, "Sb": -0.23, "Na": 0.0}, "cells": [{"contact_face": "(100)", "contact_strains_percent": [2.7, 2.7], "area_angstrom2": 37.6, "formula": "Ga16Na16Sb18", "electron_barrier_eV": 0.04, "hole_barrier_eV": 0.49, "interface_energy_J_per_m2": -1.29, "rough_electron_barriers_at_the_semiconductors_upper_and_lower_faces_from_the_field_in_its_middle_eV": [-0.18, 0.26], "k_mesh": [4, 4, 1], "largest_force_eV_per_angstrom": 0.068, "relaxation_settled": true, "thickest_mixed_layer_angstrom": 6.1, "contact_atoms": 16, "contact_atoms_over_3.6_angstrom_from_the_semiconductors": 0, "structure_from_the_learned_potential": {"lattice_angstrom": [[4.336, 4.336, 0.0], [-4.336, 4.336, 0.0], [-4.485, -1.112, 38.146]], "species": ["Sb", "Na", "Na", "Sb", "Na", "Na", "Ga", "Ga", "Na", "Sb", "Sb", "Ga", "Ga", "Sb", "Sb", "Ga", "Ga", "Sb", "Sb", "Ga", "Ga", "Sb", "Sb", "Ga", "Ga", "Sb", "Sb", "Ga", "Ga", "Sb", "Sb", "Ga", "Ga", "Sb", "Sb", "Na", "Ga", "Ga", "Na", "Na", "Sb", "Na", "Na", "Sb", "Na", "Na", "Na", "Na", "Na", "Na"], "cartesian_positions_angstrom": [[-1.856, 6.517, -17.049], [1.298, 5.386, -16.504], [-2.743, 5.35, -14.211], [-1.701, 2.195, -13.925], [0.56, 4.266, -13.133], [-4.958, 3.36, -14.376], [-1.412, 6.554, -11.726], [1.21, 6.636, -11.47], [-0.05, 2.008, -11.028], [2.144, 4.33, -10.059], [-2.12, 4.4, -10.052], [0.025, 4.29, -8.429], [-4.324, 4.359, -8.47], [-0.005, 2.15, -6.877], [0.005, 6.505, -6.936], [-2.168, 2.168, -5.366], [2.168, 2.168, -5.366], [-2.168, 4.336, -3.833], [2.168, 4.336, -3.833], [0.0, 0.0, -2.3], [0.0, 4.336, -2.3], [0.0, 2.168, -0.766], [0.0, 6.504, -0.766], [-2.168, 2.168, 0.766], [2.168, 2.168, 0.766], [-2.168, 4.336, 2.3], [2.168, 4.336, 2.3], [0.0, 0.0, 3.833], [0.0, 4.336, 3.833], [0.0, 2.168, 5.366], [0.0, 6.504, 5.366], [-2.177, 2.173, 6.914], [2.182, 2.192, 6.891], [2.14, 4.307, 8.528], [-2.236, 4.38, 8.521], [0.145, 6.43, 9.35], [-0.183, 3.328, 9.977], [-0.068, 0.679, 10.178], [2.225, 2.519, 11.354], [-3.211, 3.654, 12.599], [-0.054, 4.633, 12.589], [-1.248, 1.324, 12.739], [-2.216, 6.794, 14.502], [-0.039, 0.257, 15.527], [-3.475, 1.554, 15.578], [-0.968, 3.304, 15.435], [-1.48, 0.232, 18.246], [-2.406, 5.203, 17.937], [-5.245, 2.206, 21.437], [0.038, 3.334, 20.2]]}, "structure_relaxed_in_r2scan": {"lattice_angstrom": [[4.336, 4.336, 0.0], [-4.336, 4.336, 0.0], [-4.377, -1.13, 38.187]], "species": ["Sb", "Na", "Na", "Sb", "Na", "Na", "Ga", "Ga", "Na", "Sb", "Sb", "Ga", "Ga", "Sb", "Sb", "Ga", "Ga", "Sb", "Sb", "Ga", "Ga", "Sb", "Sb", "Ga", "Ga", "Sb", "Sb", "Ga", "Ga", "Sb", "Sb", "Ga", "Ga", "Sb", "Sb", "Na", "Ga", "Ga", "Na", "Na", "Sb", "Na", "Na", "Sb", "Na", "Na", "Na", "Na", "Na", "Na"], "cartesian_positions_angstrom": [[-1.827, 6.512, -17.002], [1.291, 5.398, -16.498], [-2.709, 5.353, -14.219], [-1.71, 2.199, -13.851], [0.585, 4.258, -13.151], [-4.936, 3.36, -14.387], [-1.402, 6.543, -11.689], [1.208, 6.606, -11.38], [-0.066, 1.999, -11.018], [2.146, 4.312, -10.014], [-2.126, 4.404, -10.008], [0.018, 4.29, -8.399], [-4.323, 4.357, -8.436], [-0.003, 2.15, -6.859], [0.003, 6.501, -6.919], [-2.168, 2.168, -5.366], [2.168, 2.168, -5.366], [-2.168, 4.336, -3.833], [2.168, 4.336, -3.833], [0.0, 0.0, -2.3], [0.0, 4.336, -2.3], [0.0, 2.168, -0.766], [0.0, 6.504, -0.766], [-2.168, 2.168, 0.766], [2.168, 2.168, 0.766], [-2.168, 4.336, 2.3], [2.168, 4.336, 2.3], [0.0, 0.0, 3.833], [0.0, 4.336, 3.833], [0.0, 2.168, 5.366], [0.0, 6.504, 5.366], [-2.179, 2.165, 6.894], [2.183, 2.174, 6.871], [2.161, 4.294, 8.491], [-2.252, 4.361, 8.484], [0.152, 6.393, 9.383], [-0.157, 3.344, 9.914], [-0.067, 0.689, 10.121], [2.211, 2.525, 11.396], [-3.233, 3.674, 12.628], [-0.064, 4.608, 12.505], [-1.264, 1.339, 12.743], [-2.237, 6.812, 14.579], [-0.076, 0.282, 15.454], [-3.499, 1.585, 15.718], [-0.956, 3.328, 15.508], [-1.494, 0.184, 18.262], [-2.437, 5.218, 17.878], [-5.171, 2.211, 21.434], [0.082, 3.368, 20.113]]}}], "notes_on_the_results": {"notes": ["in cell 1 the two interfaces together are rich in the semiconductor's anions, as the search could choose among a face's endings and add atoms; a real contact with fewer to draw on could have another barrier", "in cell 1 none of the contact's atoms is clear of the semiconductor's, so the Fermi level is the reacted layer's, which needn't be a metal", "at electron barriers under 0.20 eV the Fermi level is inside r²SCAN's own conduction band, whose electrons may hold the barrier up", "in its cell the two crystals have mixed, so the interface isn't abrupt: the barrier there is that of the mixed layer found, and not of the contact's own crystal and face, and the interface energy includes the heat of that reaction, as far as this thin cell and short search let it go", "the search could add or remove atoms at the chemical potentials given, as if from a reservoir, and the interface energy includes what that gained; had the two crystals been their only source, with pure elements left over, the same cells would give −1.18 J/m², or less if those elements reacted in turn", "the calculated gap is 0.2 to 0.4 eV narrower than the measured one"]}, "run_times": ["structure search with the learned potential PET-MAD, 2 runs (50 to 97 atoms): 249 to 331 s each on 16 vCPUs (AMD EPYC, Intel Xeon).", "r²SCAN relaxation in our DFT code (50 atoms): 21 s on 16 vCPUs (AMD EPYC).", "r²SCAN single point in our DFT code (50 atoms): 93 s on 16 vCPUs (Intel Xeon)."]}